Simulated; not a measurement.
{"title": "On bare bixbyite Sc₂O₃(111), one Sc atom takes 3 Me₂amd", "sort": "removal by an acid", "process": "A model of a step in thermal atomic layer etching. Materials and reagents are varied systematically, so this pair needn't be a known or workable etch.", "surface": "bare bixbyite Sc₂O₃(111). The reacting atom is one of the top Sc atoms, chosen for its low coordination. It starts with 5 O as neighbours.", "notation": "Each energy is that of its equation's right side less the left, so it's negative where energy is released. What isn't in square brackets is a gas. Me₂amd is N,N'-dimethylacetamidinate.", "series": [{"series": "On oxides, a metal atom takes 3 Me₂amd", "what_changes": "the surface", "here": "bare bixbyite Sc₂O₃(111)"}, {"series": "On the (111) face of a bixbyite oxide, a metal atom takes 3 Me₂amd", "what_changes": "the compound", "here": "Sc₂O₃"}, {"series": "On bare bixbyite Sc₂O₃(111), one Sc atom takes 3 of an anionic ligand", "what_changes": "the ligand", "here": "Me₂amd"}, {"series": "On bare bixbyite Sc₂O₃(111), one Sc atom takes one Me₂amd after another", "what_changes": "their number", "here": 3}, {"series": "On oxides, a metal atom takes as many Me₂amd as its valence", "what_changes": "the surface", "here": "bare bixbyite Sc₂O₃(111)"}], "method": {"slab": "The slab was cut from the crystal, at r²SCAN+rVV10's lattice, as a stoichiometric and nonpolar one whose ending the learned potential PET-MAD chose. Both its sides were relaxed in r²SCAN+rVV10 before its lowest atoms were held. For this record DFT relaxed all but the 34 held atoms of the slab's 120 (Sc₄₈O₇₂), in a periodic cell of 13.88 by 13.88 Å at 60° (1.67 nm²) that is 27.5 Å high.", "dft": "Plane-wave PAW DFT in our DFT code, with a cutoff of 570 eV (around which the plane waves fade out), the Γ point alone, Gaussian smearing of 0.02 eV and a dipole correction. Each gas is one molecule in a box, at the same cutoff. Structures were converged on r²SCAN+rVV10's own forces, to 0.03 eV/Å unless a doubt says otherwise, by our optimiser, in which a learned potential only chooses the next point. Each energy is then a single point with a search for lower electronic states, magnetic ones included. The values in HSE06-D3(BJ), rev-vdW-DF2, RPBE and ωB97M-V are such single points on r²SCAN+rVV10's structures, and not those methods' own minima or saddles. RPBE has no dispersion term, so can put a state that dispersion binds, as it does a large adsorbed molecule, far too high.", "search": "Each changed surface was searched with the potential PET-MAD-S 1.6, learned from r²SCAN without spin, with D3(BJ) added, in 480 to 672 relaxations from random starts, short hot dynamics, ligands placed anew, hops of anions and hops of protons. Only forms in which every ligand is whole and bonded to the reacting atom, and no other metal atom has moved by over 1.6 Å, were counted. Those counts include a deeper search, from new starts and with more moves of anions, for the surface with 2 Me₂amd on its Sc atom and 2 H on its O atoms, the surface with 3 Me₂amd on its Sc atom and 3 H on its O atoms and the surface without its Sc atom and with 3 H in its place. The vacancy was also searched without the limit on moves, which gained 0.1 eV at most. More starts were then made from these states' forms and their relatives' (with other ligands, or more or fewer, on this slab or a like one), and most were first relaxed and ranked with a second learned potential. Such a start led DFT to the given form of [the surface with 2 Me₂amd on its Sc atom and 2 H on its O atoms] and [the surface with 3 Me₂amd on its Sc atom and 3 H on its O atoms]. This record's counts and times leave out that ranking, and the starts that weren't kept. Molecules' shapes and spins were searched with the learned potential OrbMol-v2. DFT relaxed the lowest one or few of each, and its own lowest is given. A lower form may exist.", "crystal": "The bulk crystal is Sc₂O₃ in the space group Ia-3, relaxed in r²SCAN+rVV10, with a 3×3×3 mesh of k-points."}, "known_errors": ["This sort missed our check against whether acetylacetone etches oxide powders continuously, a little or not at all, which tests only an order. Over 9 cases, the energy of an atom's whole removal from one flat face in r²SCAN+rVV10 put 7 of 20 like pairs (35%) in the measured order, where the mark was 75% and chance gives 50%. So these energies alone don't tell which oxides an acid etches. No other acid was tested. Split afterwards, 4 of 6 pairs of one valence were right, but only 3 of the other 14. The likely reason is that these energies lack the entropy of the gas that is used up, and so favour a metal that takes more ligands.", "A search with twice the effort and another seed led DFT to a form of one of the changed surfaces over 0.1 eV lower in 11 of 46 repeated cases (by up to 1.33 eV). Those repeats were made without any deeper search. On halides, slabs with 1.5 to 2.1 times the atoms changed 12 cases' energies by 0.076 eV on average (2.1% of their mean size), and by at most 0.22. VASP, on the same structures and where it found the same total moments, changed 26 cases' energies by 0.035 eV on average (1.3% of their mean size), and by at most 0.18. A finer k-mesh changed 24 cases' energies by 0.007 eV on average (0.2% of their mean size), and by at most 0.08.", "With two or more ligands on the atom, one search alone can miss a far lower form. ", "Molecules and crystals passed our check of the changes between like cases, against measured or tabulated enthalpies, which include the vibrations that these energies lack. r²SCAN+rVV10's mean errors, with their shares of the enthalpies' mean size, were 0.17 eV (5%) for 19 sublimations of halides, 0.10 eV (9%) for 13 gaseous dimers and adducts, 0.31 eV (33%) for 9 gas reactions that each exchange two to four F for Cl (half of it from InF₃ alone) and 0.33 eV (35%) for 4 reactions that form gaseous acetylacetonates. In the first two groups its values mostly lie above the enthalpies. On r²SCAN+rVV10's structures the four shares were 4, 8, 50 and 52% in HSE06-D3(BJ); 11, 10, 39 and 46% in rev-vdW-DF2; 43, 42, 41 and 53% in RPBE; 4, 5, 35 and 24% in ωB97M-V.", "Energies are electronic ones, extrapolated to no smearing, with no zero-point, thermal or entropy terms and no spin–orbit coupling. They hold for this slab and coverage, and the slab's size wasn't varied for this case.", "These are differences between minima. No barrier was calculated, nor any decomposition of the ligands, and each gas is the one written molecule, though some would condense or form larger ones."], "values": [{"quantity": "energy to take up the last ligand from its acid", "definition": "[the surface with 2 Me₂amd on its Sc atom and 2 H on its O atoms] + H(Me₂amd) → [the surface with 3 Me₂amd on its Sc atom and 3 H on its O atoms]", "eV": {"r²SCAN+rVV10": -0.64, "HSE06-D3(BJ)": -0.71, "rev-vdW-DF2": -0.47, "RPBE": 0.78, "ωB97M-V": -0.71}, "agreement": "The 4 methods with dispersion agree on the sign, and span 0.24 eV, or 38% of r²SCAN+rVV10's value. RPBE, without dispersion, has the opposite sign to r²SCAN+rVV10."}, {"quantity": "energy for the atom to leave with its ligands", "definition": "[the surface with 3 Me₂amd on its Sc atom and 3 H on its O atoms] → [the surface without its Sc atom and with 3 H in its place] + Sc(Me₂amd)₃", "eV": {"r²SCAN+rVV10": 3.91, "HSE06-D3(BJ)": 4.22, "rev-vdW-DF2": 3.22, "RPBE": -0.48, "ωB97M-V": 4.17}, "agreement": "The 4 methods with dispersion agree on the sign, and span 1.00 eV, or 26% of r²SCAN+rVV10's value. RPBE, without dispersion, has the opposite sign to r²SCAN+rVV10."}, {"quantity": "energy of the whole removal from this site", "definition": "[the starting surface] + 3 H(Me₂amd) → [the surface without its Sc atom and with 3 H in its place] + Sc(Me₂amd)₃", "eV": {"r²SCAN+rVV10": 0.85, "HSE06-D3(BJ)": 0.93, "rev-vdW-DF2": 0.88, "RPBE": 1.09, "ωB97M-V": 0.88}, "agreement": "The 4 methods with dispersion agree on the sign, and span 0.08 eV, or 9% of r²SCAN+rVV10's value. RPBE, without dispersion, has the same sign as r²SCAN+rVV10."}, {"quantity": "energy of the whole removal from the bulk crystal", "definition": "[one Sc atom's share of the bulk crystal] + 3 H(Me₂amd) → Sc(Me₂amd)₃ + 1.5 H₂O", "eV": {"r²SCAN+rVV10": 2.23, "HSE06-D3(BJ)": 2.26, "rev-vdW-DF2": 2.05, "RPBE": 1.76, "ωB97M-V": 2.22}, "agreement": "The 4 methods with dispersion agree on the sign, and span 0.21 eV, or 9% of r²SCAN+rVV10's value. RPBE, without dispersion, has the same sign as r²SCAN+rVV10."}], "notes": ["In the search for the surface with 2 Me₂amd on its Sc atom and 2 H on its O atoms, the learned potential met a form 1.93 eV below the given one, in which a ligand was no longer bonded to the reacting atom, and which DFT didn't calculate. That form was passed over, so the state may be metastable.", "In the search for the surface with 3 Me₂amd on its Sc atom and 3 H on its O atoms, the learned potential met a form 1.45 eV below the given one, in which a ligand was no longer bonded to the reacting atom, and which DFT didn't calculate. That form was passed over, so the state may be metastable.", "With 3 Me₂amd, the Sc atom has moved 2.4 Å from its site, and is already partly removed."], "states": {"about": "All of these are r²SCAN+rVV10's, unless a key names another method. An atom's number is its place in the cell, and a bonded neighbour is any atom within about 1.3 times the sum of the covalent radii. A slab's gap and edges are those of the whole thin slab at its k-points, surface states and underside included, so they aren't the material's own. Where a molecule has no bound empty level, its LUMO is a state of its box. The dipole is the whole cell's, and is positive where its positive end is on top. Numbers differ from state to state. Positions are those of the reacting atom, its ligands and their bonded neighbours, or of the atoms around a vacancy, with the vacuum along +z.", "each": [{"state": "the starting surface", "formula": "Sc₄₈O₇₂", "bonded_neighbours_Å": {"Sc23": "O100 2.03, O74 2.04, O104 2.08, O101 2.09, O83 2.23"}, "bonds_that_tie_it_to_the_surface_Å": {"Sc23": [2.03, 2.04, 2.08, 2.09, 2.23]}, "bader_charges_e": {"Sc23": 2.08}, "gap_eV": {"r²SCAN+rVV10": 4.13, "HSE06-D3(BJ)": 5.11}, "band_edges_from_the_vacuum_eV": {"r²SCAN+rVV10": {"highest_filled": -6.4, "lowest_empty": -2.27}, "HSE06-D3(BJ)": {"highest_filled": -7.08, "lowest_empty": -1.97}}, "dipole_e_Å": 0.0, "positions_Å": "Sc23 18.87 11.12 12.78; O74 19.23 11.01 10.78; O83 17.01 12.08 12.01; O100 17.41 9.79 13.26; O101 19.23 13.15 13.15; O104 20.63 10.08 13.15"}, {"state": "the surface with 2 Me₂amd on its Sc atom and 2 H on its O atoms", "formula": "Sc₄₈C₈H₂₀N₄O₇₂", "other_starts_relaxed_by_dft_lie_higher_by_eV": [0.16, 0.16, 0.29, 1.45, 1.45, 1.59, 1.78], "bonded_neighbours_Å": {"Sc23": "O100 1.99, O101 2.08, O104 2.15, O83 2.23, H122 2.26, N127 2.35, N138 2.54", "H121": "O99 0.96", "H122": "O104 1.01, Sc23 2.26"}, "bonds_that_tie_it_to_the_surface_Å": {"Sc23": [1.99, 2.08, 2.15, 2.23]}, "ligands'_bonds_to_metal_atoms_Å": ["Me₂amd: N123–Sc37 2.30, N123–Sc43 2.74, N127–Sc23 2.35", "Me₂amd: N138–Sc22 2.41, N138–Sc23 2.54, N142–Sc27 2.30"], "rise_from_its_starting_place_Å": 0.52, "bader_charges_e": {"Sc23": 2.1, "N123": -1.27, "N127": -1.26, "N138": -1.29, "N142": -1.3, "sum over the ligands": -1.47}, "gap_eV": {"r²SCAN+rVV10": 3.42, "HSE06-D3(BJ)": 4.24}, "dipole_e_Å": 0.86}, {"state": "the surface with 3 Me₂amd on its Sc atom and 3 H on its O atoms", "formula": "Sc₄₈C₁₂H₃₀N₆O₇₂", "other_starts_relaxed_by_dft_lie_higher_by_eV": [0.63, 1.06, 1.14, 1.35, 1.35], "bonded_neighbours_Å": {"Sc23": "O100 1.97, O104 2.09, O105 2.20, N139 2.25, N128 2.32, N154 2.38", "H121": "O101 0.97", "H122": "O74 0.97", "H123": "O97 0.96"}, "bonds_that_tie_it_to_the_surface_Å": {"Sc23": [1.97, 2.09, 2.2]}, "ligands'_bonds_to_metal_atoms_Å": ["Me₂amd: N124–Sc22 2.29, N128–Sc23 2.32", "Me₂amd: N139–Sc23 2.25, N143–Sc37 2.32", "Me₂amd: N154–Sc23 2.38, N158–Sc41 2.26"], "rise_from_its_starting_place_Å": 1.55, "bader_charges_e": {"Sc23": 2.08, "N124": -1.27, "N128": -1.27, "N139": -1.3, "N143": -1.28, "N154": -1.26, "N158": -1.26, "sum over the ligands": -2.23}, "gap_eV": {"r²SCAN+rVV10": 3.03, "HSE06-D3(BJ)": 3.8}, "band_edges_from_the_vacuum_eV": {"r²SCAN+rVV10": {"highest_filled": -4.36, "lowest_empty": -1.34}, "HSE06-D3(BJ)": {"highest_filled": -4.85, "lowest_empty": -1.05}}, "dipole_e_Å": 0.8, "positions_Å": "Sc22 15.80 10.80 12.84; Sc23 18.97 9.27 14.33; Sc31 22.85 4.80 12.31; Sc37 21.01 7.94 12.64; Sc41 19.05 5.46 12.51; O74 19.30 10.98 10.81; O97 13.84 9.93 13.74; O100 17.33 9.65 13.32; O101 19.21 13.41 13.30; O104 20.67 9.90 13.29; O105 19.06 7.58 12.93; H121 19.13 12.48 13.58; H122 19.39 10.78 11.76; H123 13.68 9.86 14.69; N124 16.30 11.98 14.74; C125 15.12 12.72 15.17; C126 17.43 12.13 15.45; C127 17.54 13.26 16.45; N128 18.50 11.34 15.28; C129 19.72 11.75 15.99; H130 14.25 12.37 14.60; H131 14.86 12.56 16.23; H132 15.18 13.81 15.02; H133 18.34 13.94 16.13; H134 17.82 12.88 17.44; H135 16.63 13.84 16.55; H136 20.07 12.74 15.68; H137 19.61 11.76 17.08; H138 20.51 11.03 15.75; N139 20.23 8.52 16.03; C140 19.62 8.76 17.33; C141 21.18 7.61 15.93; C142 21.62 6.82 17.15; N143 21.77 7.36 14.75; C144 22.75 6.30 14.76; H145 18.85 9.53 17.22; H146 19.12 7.87 17.74; H147 20.33 9.13 18.07; H148 22.65 7.07 17.42; H149 21.00 7.01 18.01; H150 21.60 5.75 16.94; H151 23.39 6.38 13.88; H152 22.31 5.28 14.78; H153 23.46 6.33 15.60; N154 17.62 7.54 15.24; C155 16.62 8.26 16.02; C156 17.70 6.23 15.43; C157 16.81 5.61 16.50; N158 18.49 5.42 14.69; C159 18.80 4.11 15.27; H160 16.72 9.33 15.81; H161 16.73 8.12 17.10; H162 15.60 7.97 15.73; H163 17.09 5.94 17.50; H164 16.82 4.53 16.48; H165 15.79 5.95 16.33; H166 19.04 4.16 16.34; H167 19.69 3.70 14.78; H168 18.01 3.35 15.16"}, {"state": "H(Me₂amd)", "formula": "C₄H₁₀N₂", "other_starts_relaxed_by_dft_lie_higher_by_eV": [0.05], "bonded_neighbours_Å": {"H1": "N2 1.00"}, "bader_charges_e": {"H1": 0.39, "N6": -1.24}}, {"state": "the surface without its Sc atom and with 3 H in its place", "formula": "Sc₄₇H₃O₇₂", "other_starts_relaxed_by_dft_lie_higher_by_eV": [0.06, 0.16], "bonded_neighbours_Å": {"H120": "O99 0.96", "H121": "O100 0.97", "H122": "O103 0.96", "O73": "Sc43 2.01, Sc21 2.04, Sc27 2.10", "O100": "H121 0.97, Sc32 2.12, Sc26 2.12", "O82": "Sc26 2.05, Sc27 2.06, Sc22 2.06", "O99": "H120 0.96, Sc22 2.09, Sc20 2.14", "O103": "H122 0.96, Sc42 2.11, Sc36 2.13"}, "gap_eV": {"r²SCAN+rVV10": 4.08, "HSE06-D3(BJ)": 5.05}, "dipole_e_Å": 0.23, "positions_Å": "O73 19.26 11.00 10.71; O82 16.88 12.12 12.04; O99 17.07 9.59 13.70; O100 19.22 13.31 13.21; O103 20.94 9.84 13.58; H120 17.29 9.48 14.62; H121 19.14 12.40 12.90; H122 20.18 10.25 14.00"}, {"state": "Sc(Me₂amd)₃", "formula": "ScC₁₂H₂₇N₆", "bonded_neighbours_Å": {"Sc1": "N21 2.19, N32 2.19, N2 2.19, N36 2.19, N6 2.19, N17 2.19, C34 2.61, C19 2.61, C4 2.61"}, "bader_charges_e": {"Sc1": 2.08, "N2": -1.32, "N6": -1.33, "N17": -1.33, "N21": -1.32, "N32": -1.32, "N36": -1.32}, "homo_lumo_gap_eV": {"r²SCAN+rVV10": 3.82, "HSE06-D3(BJ)": 4.4}, "positions_Å": "Sc1 10.17 10.07 10.27; N2 9.19 10.22 8.31; C3 9.22 10.81 7.00; C4 8.22 9.39 8.67; C5 7.11 9.02 7.73; N6 8.33 8.93 9.92; C7 7.38 8.01 10.48; H8 10.09 11.46 6.92; H9 9.29 10.06 6.20; H10 8.33 11.42 6.79; H11 6.59 9.92 7.39; H12 6.38 8.35 8.19; H13 7.52 8.53 6.85; H14 7.31 7.07 9.92; H15 7.69 7.75 11.49; H16 6.36 8.42 10.55; N17 9.36 11.79 11.37; C18 8.26 12.29 12.15; C19 10.40 12.55 11.04; C20 10.56 13.99 11.46; N21 11.32 11.93 10.29; C22 12.50 12.62 9.86; H23 8.56 12.60 13.16; H24 7.75 13.14 11.68; H25 7.53 11.49 12.26; H26 10.68 14.62 10.58; H27 11.46 14.10 12.05; H28 9.71 14.34 12.03; H29 13.13 11.92 9.31; H30 12.29 13.47 9.20; H31 13.11 13.00 10.70; N32 11.03 8.91 11.91; C33 11.03 8.64 13.33; C34 11.86 8.26 11.09; C35 12.81 7.21 11.60; N36 11.75 8.61 9.82; C37 12.55 8.01 8.78; H38 10.30 9.29 13.81; H39 12.00 8.83 13.80; H40 10.75 7.60 13.57; H41 12.25 6.40 12.08; H42 13.42 6.79 10.81; H43 13.46 7.63 12.37; H44 12.39 6.92 8.71; H45 13.62 8.18 8.91; H46 12.26 8.44 7.83"}, {"state": "H₂O", "formula": "H₂O", "bonded_neighbours_Å": {"H1": "O2 0.96"}, "bader_charges_e": {"H1": 0.57, "O2": -1.14}}]}, "run_times": ["r²SCAN+rVV10 relaxation in our DFT code, with the learned potential PET-MAD choosing the steps, 23 runs (120 to 168 atoms): 40 to 415 s each on 16 vCPUs (AMD EPYC, AMD EPYC 9755, Intel Xeon).", "r²SCAN+rVV10 single point in our DFT code, with a search for lower electronic states, 23 runs (120 to 168 atoms): 89 to 352 s each on 16 vCPUs (AMD EPYC, AMD EPYC 9755, Intel Xeon, Intel Xeon 6975P-C).", "search for low forms with the learned potential PET-MAD and D3(BJ), 9 runs (122 to 168 atoms): 1,750 to 5,358 s each on 16 vCPUs (AMD EPYC, Intel Xeon).", "search for low forms with the learned potential PET-MAD and D3(BJ) (120 atoms): 2,030 s on 32 vCPUs (Intel Xeon).", "rev-vdW-DF2 single point in our DFT code, with a search for lower electronic states, 5 runs (120 to 168 atoms): 44 to 296 s each on 16 vCPUs (AMD EPYC, AMD EPYC 9755, Intel Xeon).", "RPBE single point in our DFT code, with a search for lower electronic states, 5 runs (120 to 168 atoms): 34 to 136 s each on 16 vCPUs (AMD EPYC, AMD EPYC 9755).", "HSE06-D3(BJ) single point in our DFT code, with a search for lower electronic states (120 atoms): 22 s on one H200.", "ωB97M-V single point in our DFT code, with a search for lower electronic states, 3 runs (120 to 122 atoms): 44 to 60 s each on one H200.", "HSE06-D3(BJ) single point in our DFT code, with a search for lower electronic states, 4 runs (122 to 168 atoms): 22 to 25 s each on one H100.", "ωB97M-V single point in our DFT code, with a search for lower electronic states, 2 runs (152 to 168 atoms): 52 to 53 s each on one H100.", "search for a molecule's low forms with the learned potential OrbMol-v2, 3 runs (3 to 46 atoms): 8 to 332 s each on 8 vCPUs (AMD EPYC).", "r²SCAN+rVV10 relaxation of a molecule in our DFT code, with the learned potential OrbMol-v2 choosing the steps, 4 runs (3 to 46 atoms): 14 to 109 s each on 16 vCPUs (AMD EPYC, Intel Xeon).", "r²SCAN+rVV10 single point of a molecule in our DFT code, with a search for lower electronic states, 3 runs (3 to 16 atoms): 32 to 47 s each on 8 vCPUs (AMD EPYC).", "rev-vdW-DF2 single point of a molecule in our DFT code, with a search for lower electronic states, 2 runs (3 to 16 atoms): 18 to 47 s each on 8 vCPUs (AMD EPYC).", "RPBE single point of a molecule in our DFT code, with a search for lower electronic states, 2 runs (3 to 16 atoms): 11 to 29 s each on 8 vCPUs (AMD EPYC).", "HSE06-D3(BJ) single point of a molecule in our DFT code, with a search for lower electronic states, 2 runs (16 to 46 atoms): 27 to 351 s each on 16 vCPUs (AMD EPYC, Intel Xeon).", "ωB97M-V single point of a molecule in our DFT code, with a search for lower electronic states (16 atoms): 129 s on 16 vCPUs (AMD EPYC).", "r²SCAN+rVV10 single point of a molecule in our DFT code, with a search for lower electronic states (46 atoms): 228 s on 16 vCPUs (Intel Xeon).", "rev-vdW-DF2 single point of a molecule in our DFT code, with a search for lower electronic states (46 atoms): 48 s on 16 vCPUs (AMD EPYC).", "RPBE single point of a molecule in our DFT code, with a search for lower electronic states (46 atoms): 51 s on 16 vCPUs (AMD EPYC).", "a run of our DFT code that needed more memory (46 atoms): 453 s on 16 vCPUs (Intel Xeon).", "ωB97M-V single point of a molecule in our DFT code, with a search for lower electronic states (46 atoms): 2,449 s on 32 vCPUs (Intel Xeon).", "HSE06-D3(BJ) single point of a molecule in our DFT code, with a search for lower electronic states (3 atoms): 20 s on 8 vCPUs (AMD EPYC).", "ωB97M-V single point of a molecule in our DFT code, with a search for lower electronic states (3 atoms): 66 s on 8 vCPUs (AMD EPYC).", "r²SCAN+rVV10 single point of the bulk crystal in our DFT code, with a search for lower electronic states (40 atoms): 22 s on 16 vCPUs (AMD EPYC).", "rev-vdW-DF2 single point of the bulk crystal in our DFT code, with a search for lower electronic states (40 atoms): 17 s on 16 vCPUs (AMD EPYC).", "RPBE single point of the bulk crystal in our DFT code, with a search for lower electronic states (40 atoms): 10 s on 16 vCPUs (AMD EPYC).", "HSE06-D3(BJ) single point of the bulk crystal in our DFT code, with a search for lower electronic states (40 atoms): 30 s on one H200.", "ωB97M-V single point of the bulk crystal in our DFT code, with a search for lower electronic states (40 atoms): 59 s on one H100."]}